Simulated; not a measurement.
{"formula": "Hf2ZrN2", "space_group": "R-3m", "property": "electron–phonon coupling and superconductivity", "method": {"name": "Harmonic phonons and their coupling to the electrons by linear response in PBEsol, with spin–orbit coupling, and then the isotropic Eliashberg equations, with an assumed μ* of 0.13, the conventional value (arXiv:cond-mat/9604124), which we take at the phonons' root mean square energy", "program": "dft", "known_error": "In our tests on 11 heavy superconductors it gave 0.4 to 3.4 times the measured transition temperatures, and typically 0.8 times."}, "notes": ["The mesh of phonons stands for a supercell 12 Å wide. The electrons' smearing of 0.4 eV, with which the phonons were calculated, can hide a weak charge-density wave. For the sums over the Fermi surface, the phonons and their coupling were interpolated onto a much denser mesh.", "A transition temperature of zero means that none was found down to 0.1 K.", "Our own script gets the gap at 0 K, which is Δ and not 2Δ, from the isotropic transition by Mitrović's fit, the coherence length from that gap, and the penetration depth from λ and the plasma energy, as means over directions for a crystal without defects.", "It's in PBEsol since we don't run r²SCAN's linear response with spin–orbit coupling."], "caution": "Some of these results are doubtful; see the notes after them.", "values": {"electron_phonon_coupling_lambda": 0.35, "lambda_by_the_element_that_moves": {"Hf": 0.18, "Zr": 0.06, "N": 0.12}, "three_lowest_branches_share_of_lambda_percent": 26, "most_strongly_coupled_share_of_the_zone_that_gives_half_of_lambda_percent": 38, "superconducting_temperature_K": 0.13, "superconducting_temperature_at_other_mu_star_K": {"0.10": 0.43, "0.16": 0}, "superconducting_temperature_anisotropic_K": 0.13, "superconducting_temperature_by_mcmillans_formula_K": 0.16, "superconducting_temperature_by_allen_and_dynes_formula_K": 0.16, "superconducting_gap_meV": 0.02, "london_penetration_depth_nm": 78, "coherence_length_nm": 3000, "sommerfeld_coefficient_with_phonon_enhancement_mJ_per_K2_per_mol_of_formula_units": 4.9, "states_of_both_spins_at_fermi_level_per_eV_per_atom": 0.31, "plasma_energy_eV": 2.9, "root_mean_square_fermi_speed_1e6_m_per_s": 0.39, "coupling_weighted_logarithmic_mean_phonon_energy_meV": 25, "coupling_weighted_root_mean_square_phonon_energy_meV": 38, "lambda_times_mean_square_phonon_energy_meV2": 490, "phonon_energy_below_which_half_of_lambda_lies_meV": 20, "highest_phonon_energy_meV": 65}, "structure": {"cell": {"a": 3.23, "c": 23.367}, "sites": [["Hf", "6c", 0, 0, 0.221], ["Zr", "3a", 0, 0, 0], ["N", "6c", 0, 0, 0.3903]], "relaxed_in": "r²SCAN", "starting_structure": "a calculated one, made by putting other elements into a structure from the Materials Project or the Crystallography Open Database and relaxing it with the learned potential PET-OMat"}, "ground_state": {"method": "r²SCAN", "program": "dft", "energy_above_hull_meV_per_atom": 0, "magnetic_order": "none"}, "notes_on_the_results": {"notes": ["The values aren't for the structure given, but for the one to which it relaxes again in PBEsol without spin–orbit coupling, where its volume is 1.9% smaller.", "The anisotropic transition temperature is from equations that let the gap vary over the Fermi surface, and follow the density of states away from the Fermi level. At a quarter of that temperature, the middle 90% of the states at the Fermi level have gaps of 0.015 to 0.023 meV, a spread of 43% of their mean. With a transition under 1 K, that spread is unsure, and isn't among the values.", "With an eighth of the points on the mesh for the Fermi surface, λ comes out 2% higher, and the transition within 0.1 K. The full mesh's density of states is within 3% of the converged one. The phonons' own mesh wasn't refined. The phonons were calculated directly at none of the wavevectors that would double the primitive cell, so an instability there could be missed."]}, "run_times": {"this_property": ["PBEsol single point, 2 runs (5 atoms): 5 s (144 k-points) and 14 s (1,350 k-points) on 4 vCPUs (Intel Xeon).", "PBEsol relaxation (5 atoms, 675 k-points, 6 steps): 17 s on 4 vCPUs (Intel Xeon).", "PBEsol+SOC DFPT electron–phonon coupling with its ground state, Boltzmann resistivity and Eliashberg equations (5 atoms, 675 k-points, 25-point q-mesh, 12,800-point fine k- and q-mesh): 2.7 h on 60 vCPUs (Intel Xeon).", "Together these used 164 vCPU-hours."]}}